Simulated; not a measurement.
{"formula": "Zr2Mn3Al", "space_group": "P6_3/mmc", "property": "optical response and colour of a metal", "method": {"name": "r²SCAN", "program": "dft", "known_error": "In our tests on 21 metals, its reflectance near 633 nm missed the measured one by 4 percentage points in the median, but by 19 to 28 in copper, TiN and AuAl₂, and in an earlier test by 38 in VN."}, "notes": ["The spectrum is that of independent particles, without local fields or spin–orbit coupling. The free electrons' damping isn't calculated, but taken as 0.1 eV. The transitions between bands are smeared by 0.1 eV, and their lifetimes, which would smooth peaks and dips, are left out.", "A reflectance is a flat surface's at normal incidence, and the colour is that of its mirror reflection in daylight. They and ε are means over polarisations. The film is free-standing and has that mean ε, and the sunlight is AM1.5G. The sphere is far smaller than the wavelength, and a value for a range is a mean over photon energy.", "These are the figures of the magnetic order that is given, and can change much with that order. The plasma energy and colour can be far off if the moments are false. Its magnetic order, with its orbitals, has less symmetry than the structure, and so adds to any difference between polarisations. Domains, or warmth, would average that part out.", "The lowest plasmon is taken as the first energy at which ε₁ rises through zero with an ε₂ under 2, or under 5 if that zero is sharp. The strongest peak of energy loss can lie far higher. Over 8 eV ε₁ often grazes zero, so the plasmon can be many eV wide, and another zero could have counted. Its energy hasn't been tested against measurement.", "The remaining notes are on the crystal's structure and ground state.", "A non-collinear magnetic order, of which none was calculated, may be lower.", "r²SCAN can give a metal moments that are too large, or that the real one lacks, and can choose the wrong order.", "r²SCAN's large moments on Mn made several metals' volumes over 5% too large in our tests."], "caution": "The crystal's structure or ground state is in some doubt; see the notes after the results.", "values": {"unscreened_plasma_energy_of_free_electrons_eV": 1.96, "polarisation_of_plasmon_and_onset": "none, as they are those of the mean ε", "lowest_plasmon_eV": 16.33, "interband_onset_eV": null, "reflectance_percent": {"450 nm": 53, "550 nm": 55, "633 nm": 58, "650 nm": 59}, "permittivity_at_633_nm": {"ε1": -2.8, "ε2": 23}, "interband_ε2": {"0.5 eV": 65, "0.75 eV": 49, "1 eV": 39, "1.25 eV": 34, "1.5 eV": 32, "2 eV": 22, "3 eV": 14, "5 eV": 7.6}, "plasmonic_quality_−ε1/ε2_at_633_nm": 0.12, "colour_CIELAB": {"L*": 79, "a*": 1, "b*": 2, "C*": 3}, "sunlight_absorbed_by_an_opaque_piece_percent": 42, "daylight_through_a_10_nm_film_percent": 22, "width_of_hyperbolic_range_eV": null, "absorption_of_a_small_sphere_in_water_um2_per_um3": {"400 to 700 nm": 15, "700 to 1350 nm": 4.2}, "mean_interband_ε2_from_800_to_2500_nm": 42}, "structure": {"cell": {"a": 5.249, "c": 8.503}, "sites": [["Zr", "4f", "1/3", "2/3", 0.0672], ["Mn", "6h", 0.8287, 0.6574, 0.25], ["Al", "2a", 0, 0, 0]], "relaxed_in": "r²SCAN", "starting_structure": "a calculated one from the Open Quantum Materials Database"}, "ground_state": {"method": "r²SCAN", "program": "dft", "energy_above_hull_meV_per_atom": 17, "magnetic_order": "antiferromagnetic", "kind_of_order_is_decided_in_this_method": false}, "notes_on_the_results": {"notes": ["The free electrons' plasma energy is 1.96 eV (1.9 across c and 2.0 along c). The mean ε₁ first rises through zero at 0.13 eV, but with an ε₂ of 240 that is too damped to count as a plasmon. The lowest zero that is sharp, or has little loss, is the plasmon at 16.33 eV.", "The mean ε₂ of the transitions between bands is already over 1 at 0.3 eV, the lowest energy that is looked at, so no onset is given. A clear window, in which it stays under 1 just above the plasmon, is looked for only where the plasmon lies under 5 eV.", "At 633 nm, by axis, ε is −2.4 + 24i across c and −3.6 + 21i along c. Depending on the polarisation, the reflectance runs from 54 to 62%, a contrast of 8 points.", "The absorption of a small sphere of it in water has no strong, clear peak between 0.5 and 5 eV, but rises to 70 μm² per μm³ by 5 eV. The sphere's plasmon needs ε₁ near −3.5 and a small ε₂.", "From 6.89 eV to 7.93 eV, ε₁ is negative for one polarisation and positive for another, and that is the widest of several such stretches. But to count as hyperbolic it has to be larger in size than ε₂ in both, and no such range is 0.05 eV wide. Within that stretch it comes nearest at 7.29 eV, where ε is 0.81 + 5.0i across c and −1.1 + 5.2i along c.", "The order of its spins splits polarisations that the structure makes alike, so its contrast between polarisations and any hyperbolic range may owe something to that order, and aren't given as values.", "The remaining notes are on the crystal's structure and ground state.", "The magnetic order is undecided, since the lowest states are too close to rank with confidence.", "In its magnetic order, a distortion strains the crystal by up to 1.9% and shifts atoms by up to 0.03 Å, which is averaged out in the structure that is given."]}, "run_times": {"this_property": ["r²SCAN single point with independent-particle optics (12 atoms, 500 k-points, 184 bands, k·p interpolation between the k-points, spin-polarised): 2.7 min on 16 vCPUs (AMD EPYC)."]}}